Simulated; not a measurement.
{"formula": "Ag2NiV2Te6", "space_group": "P-1", "property": "electric field gradients and quadrupole couplings", "method": {"name": "r²SCAN+rVV10", "program": "our DFT code", "known_error": "In our tests on 74 crystals, none a known magnet or with a U, 83 quadrupole couplings lay typically 10% from the measured ones, but small ones can be far off, and in four salts with nearly degenerate d orbitals Fe's Mössbauer splittings were mostly 1.6 to 3 times too large."}, "notes": ["The gradients are for atoms at rest. Vzz is the tensor's principal value of largest size. A coupling is the size of eQVzz/h, for the isotope's tabulated quadrupole moment Q (Stone, IAEA, INDC(NDS)-0833, 2021). A site's number counts its element's sites in the structure's order.", "Spin–orbit coupling is left out, which can move the gradients at and beside Te. In our tests it moved some heavy elements' by next to nothing, and Bi's in Bi₂Se₃ by over half.", "The gradient at Ni is less sure than the known error says. In our repeats of gradients over 0.3 × 10²¹ V/m² that passed our other checks, our DFT code's and VASP's sizes differed by over a quarter at 17 of 48 sites of Ni and 12 of 44 of Ir, against 4% of all others.", "The gradients are those of the magnetic state, whose order, uneven filling of the orbitals or slight distortion can give a site a gradient or an asymmetry that the structure's symmetry forbids. Where it makes a site's atoms differ, the largest is given. An NQR line leaves out the hyperfine field of that order, which would split it.", "The remaining notes are on the crystal's structure and ground state.", "A non-collinear magnetic order, of which none was calculated, may be lower.", "r²SCAN+rVV10 can give a metal moments that are too large, or that the real one lacks, and can choose the wrong order."], "caution": "Some of these results are doubtful; see the notes after them.", "values": {"sites": {"Ag": {"Vzz_1e21_V_per_m2": -12.7, "asymmetry": 0.75}, "Ni": {"Vzz_1e21_V_per_m2": 2.13, "asymmetry": 0.93, "isotope": "61Ni", "quadrupole_coupling_size_MHz": 8.33, "highest_NQR_line_MHz": 4.73}, "V": {"Vzz_1e21_V_per_m2": 1.71, "asymmetry": 0.65, "Vzz_axis": "at 42° to its shortest bond (to Te)", "isotope": "51V", "quadrupole_coupling_size_MHz": 2.15, "highest_NQR_line_MHz": 0.44}, "Te1": {"Vzz_1e21_V_per_m2": 26.9, "asymmetry": 0.27}, "Te2": {"Vzz_1e21_V_per_m2": 25.0, "asymmetry": 0.6}, "Te3": {"Vzz_1e21_V_per_m2": 27.2, "asymmetry": 0.4}}}, "structure": {"cell": {"a": 6.497, "b": 6.551, "c": 7.682, "alpha": 88.9, "beta": 88.39, "gamma": 62.74}, "sites": [["Ag", "2i", 0.2245, 0.0405, 0.4786], ["Ni", "1a", 0, 0, 0], ["V", "2i", 0.3439, 0.3572, 0.9974], ["Te", "2i", 0.0053, 0.3134, 0.1979], ["Te", "2i", 0.2981, 0.6928, 0.2148], ["Te", "2i", 0.334, 0.0037, 0.8139]], "relaxed_in": "r²SCAN+rVV10", "starting_structure": "a calculated one from the Alexandria database"}, "ground_state": {"method": "r²SCAN+rVV10", "program": "our DFT code", "energy_above_hull_meV_per_atom": 125, "magnetic_order": "antiferromagnetic", "kind_of_order_is_decided_in_this_method": false}, "notes_on_the_results": {"notes": ["By Löwdin's projections, V's d orbitals hold 3.87 electrons, and dxy + dx²−y² − (dxz + dyz)/2 − dz² is +0.11, with z along the axis of Vzz. These counts move charge from anions to cations, so they compare only between sites with like neighbours, and to about 0.03 electron. A positive imbalance makes Vzz more positive, but uneven p orbitals, which aren't counted, often outweigh it.", "At Ag, Ni, Te1, Te2 and Te3, a coarser mesh of k-points may change the gradient by up to a quarter, or by 0.04 × 10²¹ V/m² where it is small.", "Where the asymmetry is near 1, Vzz's sign and axis say little.", "The remaining notes are on the crystal's structure and ground state.", "The crystal's relaxation began in space group C2/m with 11 atoms in the primitive cell, and didn't keep that symmetry.", "The magnetic order is undecided, since the lowest states are too close to rank with confidence.", "Spin–orbit coupling takes the ground state's density of states at the Fermi level from 0.21 to 0.25 per eV per atom."]}, "run_times": {"this_property": ["Our DFT code, r²SCAN+rVV10 single point with electric field gradients (22 atoms, 378 k-points, spin-polarised): 7.7 min on 32 vCPUs (Intel Xeon).", "Our DFT code, r²SCAN+rVV10 single point with electric field gradients (22 atoms, 192 k-points, spin-polarised): 3.3 min on 16 vCPUs (AMD EPYC).", "Our DFT code, r²SCAN+rVV10 single point (22 atoms, 192 k-points, spin-polarised): 8.6 min on 16 vCPUs (Intel Xeon).", "Together these used 7.3 vCPU-hours."]}}